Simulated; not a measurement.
{"formula": "AgIn5S8", "space_group": "F-43m", "property": "band gap", "method": {"name": "HSE06, without phonons or spin–orbit coupling, but for the values that name the coupling", "program": "dft", "known_error": "In our tests on 80 compounds of Cu or Ag, HSE06 missed the measured gap by 0.35 eV on average, and was usually too narrow."}, "notes": ["HSE06's band edges were sought on its k-mesh, at points where the ground state's bands lie at or near their edges, and where its own levels pointed to a narrower gap. So a place that symmetry doesn't fix is usually taken from those bands, and is only rough.", "Coordinates of k are in the reciprocal axes of the conventional cell."], "caution": "The crystal's structure or ground state is in some doubt; see the notes after the results.", "values": {"band_gap_eV": 0.95, "gap_type": "indirect", "valence_top_at": "near k = (0.4, 0.4, 0)", "conduction_bottom_at": "Γ", "least_direct_gap_eV": 1.01, "least_direct_gap_at": "Γ", "band_gap_with_spin_orbit_eV": 0.94}, "measured": ["Measured on AgIn5S8 (alloy, Fd-3m): band gap 1.9 eV (20 K, optical absorption edge).", "Measured on AgIn5S8 (alloy, Fd-3m): band gap 1.79 eV (300 K, optical absorption edge)."], "structure": {"cell": {"a": 10.882}, "sites": [["Ag", "4a", 0, 0, 0], ["In", "4c", 0.25, 0.25, 0.25], ["In", "16e", 0.6309, 0.6309, 0.6309], ["S", "16e", 0.3839, 0.3839, 0.3839], ["S", "16e", 0.8676, 0.8676, 0.8676]], "relaxed_in": "r²SCAN", "starting_structure": "a calculated one from the Materials Project"}, "ground_state": {"method": "r²SCAN", "program": "dft", "energy_above_hull_meV_per_atom": 0, "band_gap_eV": 0.45, "magnetic_order": "none"}, "notes_on_the_results": {"notes": ["The gap with spin–orbit coupling is HSE06's, less the 0.01 eV that the coupling takes from the gap in r²SCAN on this structure.", "The remaining notes are on the crystal's structure and ground state.", "Learned potentials relaxed some other structures of this formula and put them higher, and DFT didn't calculate them, so one may still be lower."]}, "run_times": {"this_property": ["HSE06 single point with band energies (14 atoms, 4×4×4 k-mesh, bands at 1 k-point): 58 s on 16 vCPUs (AMD EPYC).", "HSE06 single point (14 atoms, 4×4×4 k-mesh): 41 s on 16 vCPUs (AMD EPYC).", "r²SCAN+SOC single point with band energies (14 atoms, 4×4×4 k-mesh, with a search for the band edges over many further k-points): 33 s on 16 vCPUs (AMD EPYC).", "Together these used 35 vCPU-minutes.", "Of these, the runs added for a study of the band edges with spin–orbit coupling (methods run: r²SCAN+SOC) used 8.8 vCPU-minutes.", "A calculation may also rest on runs that weren't added for it."]}}